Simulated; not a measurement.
{"formula": "EuPtAl2Ge", "space_group": "I4mm", "property": "Mössbauer parameters", "of": {"nucleus": "151Eu"}, "method": {"name": "r²SCAN", "program": "dft", "known_error": "In our tests its isomer shifts missed 26 measured ones by 1.3 mm/s on average, of a range of 14."}, "notes": ["The parameters are for atoms at rest. Velocities are for the γ ray of 21.54 keV. The coupling is eQVzz, for the ground level's tabulated quadrupole moment Q of +903 mb (Stone, IAEA, INDC(NDS)-0833, 2021).", "The isomer shift is against EuF₃, from the density at the nucleus by a straight line that is fitted to the measured shifts of 26 sites. It spreads the shifts of Eu(II) about half as widely again as they are measured. For Eu(III) it has held only in oxides and a fluoride. Beside Cl and Br, r²SCAN left that ion partly divalent, and its shift 4 mm/s too low. We haven't compared this nucleus's calculated couplings with measured ones.", "Spin–orbit coupling is left out, which can move the gradients at and beside Eu and Pt. In our tests it moved some heavy elements' by next to nothing, and Bi's in Bi₂Se₃ by over half.", "The gradients are those of the magnetic state, whose order, uneven filling of the orbitals or slight distortion can give a site a gradient or an asymmetry that the structure's symmetry forbids.", "In a metal, Eu that is really trivalent or of intermediate valence can come out too nearly divalent, with a shift that is several mm/s too low.", "The remaining notes are on the crystal's structure and ground state.", "r²SCAN puts Eu's filled 4f levels too high, which narrows the gap of a compound of divalent Eu or closes it, and its volume can be 5% too small. It also binds trivalent Eu too weakly, by about 0.6 eV for each Eu atom beyond its usual error, in our test against measurement.", "r²SCAN can choose the wrong magnetic order in a metal."], "values": {"sites": {"Eu": {"isomer_shift_mm_per_s": -8.7, "quadrupole_coupling_mm_per_s": 9.15, "Vzz_1e21_V_per_m2": 7.28, "asymmetry": 0.01, "Vzz_axis": "along c"}}}, "structure": {"cell": {"a": 4.219, "c": 10.979}, "sites": [["Eu", "2a", 0, 0, 0], ["Pt", "2a", 0, 0, 0.3573], ["Al", "4b", 0, 0.5, 0.2418], ["Ge", "2a", 0, 0, 0.5876]], "relaxed_in": "r²SCAN", "starting_structure": "a guess, made by putting other elements into another crystal's structure, and relaxing or resizing it with learned potentials"}, "ground_state": {"method": "r²SCAN", "program": "dft", "energy_above_hull_meV_per_atom": 0, "magnetic_order": "antiferromagnetic"}, "notes_on_the_results": {"notes": ["No hyperfine field is given, since in our tests at Eu and Gd its contact part was 3 to 8 times the whole measured field.", "The remaining notes are on the crystal's structure and ground state.", "Spin–orbit coupling takes the ground state's density of states at the Fermi level from 0.53 to 0.67 per eV per atom."]}, "run_times": {"this_property": ["r²SCAN single point with electric field gradients, 2 runs (10 atoms, spin-polarised): 2.7 min (972 k-points) and 3.5 min (2,160 k-points) on 16 vCPUs (Intel Xeon)."]}}